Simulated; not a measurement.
{"formula": "C12H14Cl4CuF2N2", "space_group": "P2_1/c", "property": "refractive index and optical absorption", "method": {"name": "r²SCAN+rVV10 by independent particles, moved to HSE06's gap, without excitons, local fields, phonons or spin–orbit coupling", "program": "dft", "known_error": "We have no test on magnets, and in our tests on 54 other crystals with direct gaps over 1.2 eV, it missed the refractive index measured below the gap by 3% on average."}, "notes": ["The onsets share the error of HSE06's gap. In our tests on 44 magnetic insulators of 3d metals, HSE06 missed the measured gap, mostly an edge of absorption, by 0.7 eV on average, and was usually too wide.", "Coordinates of k are in the reciprocal axes of the conventional cell.", "The remaining notes are on the crystal's structure and ground state.", "r²SCAN binds monovalent Cu in halides too weakly against divalent Cu and the metal, by 0.3 to 0.5 eV for each Cu atom in our tests against measurement. So it makes the real CuCl, CuBr and CuI unstable, and halides with less Cu too stable.", "Without a U, the gap in r²SCAN+rVV10 of a compound with moments on an open d shell can be several times too narrow.", "r²SCAN+rVV10 can choose the wrong magnetic order, or give one to a crystal that really has none."], "caution": "Some of these results are doubtful; see the notes after them.", "values": {"refractive_index_at_long_wavelengths": 1.76, "electronic_permittivity": 3.1, "refractive_index_at_589_nm": 1.82, "refractive_index_at_589_nm_by_polarisation": {"along b": 1.8, "at 19° from c": 1.81, "at 27° from a": 1.84}, "birefringence_at_long_wavelengths": 0.07, "birefringence_at_589_nm": 0.044, "abbe_number": 14, "onset_of_direct_absorption_at_1_per_μm_eV": 3.27, "onset_above_band_gap_eV": 0.5, "onset_of_direct_absorption_at_10_per_μm_eV": 3.27, "direct_absorption_at_589_nm_per_μm": 0, "efficiency_of_an_ideal_solar_cell_0.5_μm_thick_by_direct_absorption_percent": 2.0}, "structure": {"cell": {"a": 15.082, "b": 7.229, "c": 7.019, "beta": 97.5}, "sites": [["N", "4e", 0.1493, 0.0263, 0.523], ["H", "4e", 0.1108, 0.5611, 0.0958], ["H", "4e", 0.1344, 0.003, 0.3766], ["H", "4e", 0.1299, 0.1617, 0.5451], ["H", "4e", 0.227, 0.7009, 0.2947], ["H", "4e", 0.279, 0.2147, 0.3882], ["H", "4e", 0.3897, 0.7127, 0.4203], ["H", "4e", 0.4416, 0.2026, 0.5131], ["Cu", "2a", 0, 0, 0], ["C", "4e", 0.2448, 0.0079, 0.5866], ["C", "4e", 0.2744, 0.6144, 0.2332], ["C", "4e", 0.3036, 0.121, 0.5034], ["C", "4e", 0.3649, 0.6209, 0.3035], ["C", "4e", 0.3941, 0.1149, 0.5725], ["C", "4e", 0.4223, 0.504, 0.2228], ["Cl", "4e", 0.0208, 0.71, 0.2632], ["Cl", "4e", 0.152, 0.0388, 0.0665], ["F", "4e", 0.5101, 0.5045, 0.2938]], "relaxed_in": "r²SCAN+rVV10", "starting_structure": "a measured one from the Crystallography Open Database"}, "ground_state": {"method": "r²SCAN+rVV10", "program": "dft", "energy_above_hull_meV_per_atom": 167, "magnetic_order": "ferromagnetic", "kind_of_order_is_decided_in_this_method": false}, "notes_on_the_results": {"notes": ["Every transition is moved up by 1.88 eV, which makes the least direct gap 3.27 eV, as in HSE06. The band gap in HSE06 is 2.77 eV, and without a phonon or the flip of a spin nothing is absorbed between the two.", "The transition across r²SCAN+rVV10's least direct gap, at a point near k = (0.11, 0.1, 0.33), is weak: its Kane energy 2|p|²/m is 0.61 eV, as a mean over polarisations. No transition at that point up to 3.0 eV higher has a mean Kane energy of 1 eV. But absorption is strong just above that gap, so the transition across the least direct gap doesn't describe the edge.", "Some polarisation reaches 1 per μm at 3.27 eV, and at 3.91 eV all of them do, a spread of 0.64 eV. The first polarisation lies at 4° from c and the last at 3° from a, 81° apart.", "Up to 10 eV, the mean ε₂, smoothed by 0.1 eV, has peaks of 0.58 at 4.4 eV, 0.46 at 5.6 eV, 0.86 at 6.0 eV and 5.9 at 7.3 eV.", "Sunlight (AM1.5G) offers 3.4 mA/cm² above the band gap of 2.77 eV, of which a film 500 nm thick on a mirror, with no reflection at its front, absorbs 0.9 by direct transitions. With only the radiative loss of a perfect absorber with that gap, a film's efficiency would be 2.0%. That is as uncertain as the absorption near the edge.", "The shift exceeds the gap that it corrects, so the strength of the absorption near the edge is uncertain. Where that absorption is strong, the index is uncertain too, even at long wavelengths. In a magnet one shift for all transitions is crude, and those within an ion's own shell, which colour many such crystals, are missing. Local fields would lower the index and the absorption most for light polarised perpendicular to its layers. In our tests on four layered semiconductors, that index less the one within the layers was 0.2 to 0.6 too high, so a large birefringence may be half the real one, and a small one many times too small or of the wrong sign.", "The remaining notes are on the crystal's structure and ground state.", "Its volume ends 6% smaller than in the measured structure from which it began. The calculation leaves out thermal and zero-point expansion.", "The magnetic order is undecided, since the lowest states are too close to rank with confidence."]}, "run_times": {"this_property": ["HSE06 single point with band energies (70 atoms, 12 k-points, bands at 10 k-points, spin-polarised): 87 s on 32 vCPUs (AMD EPYC).", "r²SCAN+rVV10 single point with independent-particle optics (70 atoms, 60 k-points, 30-point k-mesh for the optics, 311 bands, k·p interpolation between the k-points, spin-polarised): 2.1 min on 16 vCPUs (AMD EPYC).", "r²SCAN+rVV10 single point with independent-particle optics (70 atoms, 60 k-points, 1 k-point for the optics, 85 empty bands, spin-polarised): 2.2 min on 16 vCPUs (AMD EPYC).", "Together these used 1.9 vCPU-hours."]}}